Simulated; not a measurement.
{"formula": "CaTiTeO6", "space_group": "P312", "property": "point defect", "of": {"defect": "Ti on Ca's site"}, "method": {"name": "HSE06 supercell at one k-point, with the atoms held where r²SCAN left them after a search in PBEsol, and corrected for its size", "program": "VASP 6.6.1, with our DFT code for the band gap and the permittivities, and pydefect 0.10.1 for the correction"}, "notes": ["Charges from +2 to 0 were calculated, in a supercell of 72 atoms whose images lie 10.0 Å apart. There, at one mean-value k-point, away from Γ, VASP relaxed eleven defect structures with PBEsol, and then, with r²SCAN, the best at each charge that the defect held. A relaxation stops, often at its first step in the second functional, once it is predicted to gain under 4 meV more in the first or 8 meV in the second, and that gain is counted. One that runs out of steps may have up to 50 meV left. The size correction (after Kumagai and Oba) uses a static permittivity of 9.3 to 15.8 by axis.", "Only the nearest neighbours are listed, so longer bonds may be left out.", "In such a compound of Ti, HSE06's gap may be too wide as well as too narrow, and the levels' depths err with it.", "The remaining notes are on the crystal's structure and ground state.", "In a wide-gap oxide of Ti, V, Nb, Ta, Mo or W, the gap in r²SCAN is typically 0 to 15% below the measured edge of absorption, by our tests."], "caution": "Some of these results are doubtful; see the notes after them.", "structure": {"cell": {"a": 5.16, "c": 5.007}, "sites": [["Ca", "1a", 0, 0, 0], ["Ti", "1d", "1/3", "2/3", 0.5], ["Te", "1f", "2/3", "1/3", 0.5], ["O", "6l", 0.3758, 0.0061, 0.7131]], "relaxed_in": "r²SCAN", "starting_structure": "a calculated one, made by putting other elements into a structure from the Materials Project or the Crystallography Open Database and relaxing it with the learned potential PET-OMat"}, "values": {"host_band_gap_eV": 4.29, "stable_charges": [2, 1, 0], "further_charges_may_be_stable": true, "transition_levels": [{"charges": "+2/+1", "above_valence_band_eV": 2.41, "below_conduction_band_eV": 1.88}, {"charges": "+1/0", "above_valence_band_eV": 3.72, "below_conduction_band_eV": 0.58}]}, "ground_state": {"method": "r²SCAN", "program": "our DFT code", "energy_above_hull_meV_per_atom": 0, "magnetic_order": "none"}, "notes_on_the_results": {"notes": ["VASP then ran HSE06 on three of the defect's structures and on the perfect cell, with the atoms held. Those are the states that were stable in r²SCAN or might become so, with any other spin that lay lowest in PBEsol but that neither of the two could hold, and the hybrid hasn't tested any other charge. The valence-band top is the perfect cell's highest level, moved by r²SCAN's step from its k-point to the true top, and the gap of 4.3 eV is HSE06's by our DFT code. These values leave out spin–orbit coupling, which hardly changes the ground state's gap.", "As the Fermi level rises through the gap, the defect's charge goes from +2 to +1, then 0. (+2/+1) lies 2.41 eV above the valence-band top and 1.88 eV below the conduction-band bottom. (+1/0) lies 3.72 eV above the valence-band top and 0.58 eV below the conduction-band bottom. No negative state was found to be stable in the gap.", "Counting from the valence-band top, the study from r²SCAN's energies, in the same gap, has (+2/+1) at 2.65 eV; (+1/0) unsettled at 3.65 eV. That study's energy at a charge of +1 isn't plain r²SCAN's, whose self-interaction tends to spread a carrier. The trapped electron's energy is taken from its orbital, as calculated in the same structure without that carrier. Not all of that study's levels are settled.", "At a charge of +2, it has 6 O at 1.91 to 2.39 Å, where Ca had 6 O at 2.40 Å. At a charge of +1, with one unpaired electron and 93% of the atoms' spin on one Ti, it has 6 O at 2.02 to 2.41 Å, where Ca had 6 O at 2.40 Å. At a charge of 0, it has 6 O at 1.70 to 2.48 Å, where Ca had 6 O at 2.40 Å, and lies 0.3 Å off the site.", "At a charge of 0, HSE06 leaves a force of 1.1 eV/Å, net of any in the perfect cell, on an atom, so that state might gain up to some tenths of an eV by relaxing. With self-interaction taken out, the study in r²SCAN traps an electron 1.64 eV from the conduction-band bottom, at a charge of +1. Methods can differ by half an eV or more on such a carrier, even on one structure.", "Where Ti has a partly filled d or f shell, its levels are less sure, since its structures and spins come from semilocal functionals, and a hybrid too can misplace such a shell. No run was made at a negative charge, since the search stops where PBEsol shows no level of the defect's own for more electrons, so such a state isn't ruled out."], "on_the_method": {"known_error": "This sort of defect wasn't checked systematically, but donors' levels deeper than 0.1 eV were 0.3 eV from measured ones on average, and anion vacancies' 0.5 eV."}}, "run_times": {"this_property": ["Our DFT code, r²SCAN single point (9 atoms, 96 k-points): 6 s on 4 vCPUs (AMD EPYC).", "Our DFT code, HSE06 single point with band energies (9 atoms, 4×4×4 k-mesh, bands at 2 k-points): 20 s on 16 vCPUs (AMD EPYC).", "Our DFT code, r²SCAN single point with band energies (9 atoms, 6×6×6 k-mesh, bands at 4 k-points): 8 s on 4 vCPUs (AMD EPYC).", "Our DFT code, r²SCAN DFPT Γ-point phonons, permittivity and Born charges with their ground state (9 atoms, 96 k-points, further k-points of its own for the field's response): 18 s on 16 vCPUs (AMD EPYC).", "pydefect, finite-size charge corrections, 23 runs: 2 to 3 s each on 4 vCPUs, summing to 57 s.", "Its runs, timed or not, include those on the perfect crystal, and the semilocal search for the defect's structures."]}}